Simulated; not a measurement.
{"formula": "Cs4K3NaCl8", "space_group": "R-3m", "property": "spin–orbit splittings at the band edges", "method": {"name": "r²SCAN with spin–orbit coupling", "program": "dft", "known_error": "In our tests on 11 semiconductors with no atom heavier than tellurium, r²SCAN's split-off energies were typically 5% under the measured ones (in Carrier and Wei, arXiv:cond-mat/0403409), while its gaps are usually too narrow, and its spin splittings have had only one test against measurement (Sakano et al., arXiv:1205.3005)."}, "notes": ["The bands, and so the gap, were made self-consistent with spin–orbit coupling, with no atom moved.", "The crystal has an inversion, which with time reversal keeps every level twofold, so no band's spins are split.", "The remaining notes are on the crystal's structure and ground state.", "The gap of a halide in r²SCAN+rVV10 is typically 25 to 35% too narrow, by our tests."], "caution": "Some of these results are doubtful; see the notes after them.", "values": {"r²SCAN_gap_without_the_coupling_eV": 5.51, "r²SCAN_gap_with_the_coupling_eV": 5.48, "valence_top_at": "Γ", "conduction_bottom_at": "Γ", "valence_spin_splitting_meV": 0, "valence_spin_splitting_coefficient_α_eV_Å": 0, "conduction_spin_splitting_meV": 0, "conduction_spin_splitting_coefficient_α_eV_Å": 0}, "structure": {"cell": {"a": 9.07, "c": 23.054}, "sites": [["Cs", "3a", 0, 0, 0], ["Cs", "9e", 0.5, 0, 0], ["K", "9d", 0.5, 0, 0.5], ["Na", "3b", 0, 0, 0.5], ["Cl", "6c", 0, 0, 0.2398], ["Cl", "18h", 0.1604, 0.8396, 0.5708]], "relaxed_in": "r²SCAN+rVV10", "starting_structure": "a calculated one from the Alexandria database"}, "ground_state": {"method": "r²SCAN+rVV10", "program": "dft", "energy_above_hull_meV_per_atom": 49, "magnetic_order": "none"}, "notes_on_the_results": {"notes": ["Without the coupling, the valence edge at Γ has three levels within 50 meV. With it, the second pair of levels there lies 47 meV lower than the first, and the third 86 meV lower. The closest fit to one threefold level has a split-off energy of 50 meV. That doesn't count as a value, since without the coupling another level lies only 51 meV beyond them, and may be among those pairs.", "Without the coupling, the conduction edge isn't a threefold level that lies clear of the other bands, so it gets no split-off energy."]}, "run_times": {"this_property": ["r²SCAN single point, 2 runs (16 atoms): 10 s (16 k-points) and 17 s (4×4×4 k-mesh) on 4 vCPUs (Intel Xeon).", "r²SCAN single point with band energies (16 atoms, 16 k-points, bands at 28 k-points): 6 s on 16 vCPUs (Intel Xeon).", "r²SCAN single point with band energies (16 atoms, 16 k-points, bands at 3 k-points): 9 s on 4 vCPUs (Intel Xeon).", "r²SCAN+SOC single point with band energies (16 atoms, 16 k-points, with a search for the band edges over many further k-points): 32 s on 16 vCPUs (Intel Xeon).", "Together these used 13 vCPU-minutes."]}}